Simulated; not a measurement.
{"property": "how strain changes a point defect's energies", "host": "rock-salt TaC", "formula": "TaC", "defect": "Cl on a site of C", "symbol": "Cl_C", "method": "Plane-wave PAW DFT, in a supercell of 128 sites with 6×6×6 k-points, Methfessel–Paxton smearing of 0.2 eV and the defect's own symmetry, at 0 K and without vibrations, dispersion or spin–orbit coupling. It started on that site and was rattled and relaxed, and no other site was searched. PBEsol relaxed the atoms to 0.005 eV/Å without strain, and to 0.01 at each strain of the series. r²SCAN and RPBE each moved the atoms again, without strain. Each method has its own lattice and elastic constants, and its cutoff's middle is 390 eV in PBEsol, 450 eV in r²SCAN and 390 eV in RPBE. Each relaxed cell was searched for lower electronic states of that symmetry. A strained one starts from the unstrained structure and magnetic order, so another form may come lower under strain. Dipoles come from the stress less the perfect supercell's, averaged over the defect's own symmetry.", "known_error": "On about 4×4×4 k-points the main method (PBEsol, or RPBE in Fe, Co and Ni) missed 63 measured volumes of solutes and vacancies in elemental metals by just over 25% of their mean size on average, with every clear sign right, which narrowly fails a mark that was set beforehand. It was worst in iron and for both vacancies that were checked, whose contractions came out about twice the measured ones. No compound was checked. The series' departures from straight lines depend on the k-mesh, and are unsure.", "definitions": "Strain and stress are positive in tension. The conventional cell's a lies along x and its b in the plane of x and y, and tensors are listed as xx, yy, zz, yz, xz and xy. The elastic dipole is minus the formation energy's slope in the strain, with the atoms' chemical potentials fixed. The relaxation volume is that energy's slope in the pressure, where 1 Å³ is 6.24 meV/GPa. It's the crystal's change of volume at a fixed number of sites. An atom's listed neighbours are only its nearest, and may leave out bonds that are over about a tenth longer. Under biaxial strain the crystal is a film on the named plane with a free face, and under uniaxial stress a bar along the named direction with free sides, both by linear elasticity.", "notes": [], "host_crystal": {"space_group": "Fm-3m", "a_b_c_Å": {"PBEsol": [4.439, 4.439, 4.439], "r²SCAN": [4.462, 4.462, 4.462], "RPBE": [4.495, 4.495, 4.495]}, "volume_per_atom_Å3": {"PBEsol": 10.93, "r²SCAN": 11.1, "RPBE": 11.36}, "bulk_modulus_GPa": {"PBEsol": 341, "r²SCAN": 336, "RPBE": 310}, "elastic_constants_in_PBEsol_GPa": {"C11": 774, "C12": 125, "C44": 185}}, "structure_in_PBEsol": {"point_group_within_0.04_Å": "m-3m", "in_words": "One Cl has 6 Ta at 2.48 Å, and lies on a site of C, which in the perfect crystal has 6 neighbours at a mean 2.22 Å.", "nearest_atoms_Å": ["Cl 0.00 0.00 0.00", "Ta -2.48 0.00 0.00", "Ta 0.00 0.00 -2.48", "Ta 0.00 2.48 0.00", "Ta 0.00 -2.48 0.00", "Ta 0.00 0.00 2.48", "Ta 2.48 0.00 0.00"]}, "Bader_charges_and_volumes_in_PBEsol": "Cl -0.87 e and 14.6 Å³; the perfect host's C -1.86 e and 10.9 Å³; the perfect host's Ta +1.86 e and 10.9 Å³", "elastic_dipole_eV": {"PBEsol": [23.7, 23.7, 23.7, 0.0, 0.0, 0.0], "r²SCAN": [25.3, 25.3, 25.3, 0.0, 0.0, 0.0], "RPBE": [24.5, 24.5, 24.5, 0.0, 0.0, 0.0]}, "relaxation_volume_Å3": {"PBEsol": 11.1, "r²SCAN": 12.1, "RPBE": 12.7}, "slopes_of_the_formation_energy": {"meV_per_%_of_biaxial_strain": {"(0 0 1)": {"PBEsol": -397, "r²SCAN": -416, "RPBE": -403}}, "meV_per_%_of_strain_under_uniaxial_stress": {"[1 0 0]": {"PBEsol": -171, "r²SCAN": -176, "RPBE": -171}}}, "agreement_of_the_methods": "Each of the defect's volumes and slopes has 3 methods. Of the 3 that aren't close to zero, they agree on every sign, and their range is a median 5% of the largest size.", "series_in_PBEsol": {"hydrostatic_pressure": {"volume_change_%": [-1.5, 0.0, 1.5], "pressure_GPa": [5.29, 0.0, -4.95], "defect": {"change_in_formation_energy_meV": [356, 0, -355], "mean_distance_from_Cl_to_its_6_nearest_Ta_Å": [2.457, 2.475, 2.494]}}, "biaxial_strain_on_(0 0 1)": {"strain_%": [-2.0, -1.0, 0.0, 1.0, 2.0], "stress_GPa": [-19.39, -9.12, 0.0, 8.07, 15.18], "volume_change_per_unit_strain": 1.68, "defect": {"change_in_formation_energy_meV": [814, 403, 0, -390, -772], "mean_distance_from_Cl_to_its_6_nearest_Ta_Å": [2.436, 2.455, 2.475, 2.496, 2.519]}}, "uniaxial_stress_along_[1 0 0]": {"strain_%": [-1.0, 0.0, 1.0], "stress_GPa": [-7.78, 0.0, 7.0], "volume_change_per_unit_strain": 0.72, "defect": {"change_in_formation_energy_meV": [176, 0, -168], "mean_distance_from_Cl_to_its_6_nearest_Ta_Å": [2.467, 2.475, 2.484]}}}, "run_times": ["PBEsol relaxation, in the DFT code (128 atoms): 443 s on 32 vCPUs (Intel Xeon).", "PBEsol relaxation and search for lower states of the perfect supercell, in the DFT code (128 atoms): 142 s on 32 vCPUs (Intel Xeon).", "PBEsol relaxation and search for lower states, in the DFT code (128 atoms): 1,179 s on 32 vCPUs (Intel Xeon).", "PBEsol relaxations and searches for lower states under strain of the perfect supercell, in the DFT code, 3 runs (128 atoms): 517 to 1,836 s each on 32 vCPUs (AMD EPYC, Intel Xeon).", "PBEsol relaxations and searches for lower states under strain, in the DFT code, 3 runs (128 atoms): 1,559 to 7,696 s each on 32 vCPUs (AMD EPYC, Intel Xeon).", "r²SCAN relaxation and search for lower states of the perfect supercell, in the DFT code (128 atoms): 193 s on 32 vCPUs (AMD EPYC).", "r²SCAN relaxation and search for lower states, in the DFT code (128 atoms): 1,440 s on 32 vCPUs (AMD EPYC).", "RPBE relaxation and search for lower states of the perfect supercell, in the DFT code (128 atoms): 167 s on 32 vCPUs (Intel Xeon).", "RPBE relaxation and search for lower states, in the DFT code (128 atoms): 586 s on 32 vCPUs (AMD EPYC)."]}